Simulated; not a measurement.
{"formula": "SrLaPd2P2", "space_group": "P6_3/mmc", "property": "electric field gradients and quadrupole couplings", "method": {"name": "r²SCAN", "program": "dft", "known_error": "In our tests on 74 crystals, 83 quadrupole couplings of various elements lay typically 10% from the measured ones, and within 25% four times in five, though small ones can be far off."}, "notes": ["The gradients are for atoms at rest. Vzz is the tensor's principal value of largest size. A coupling is the size of eQVzz/h, for the isotope's tabulated quadrupole moment Q (Stone, IAEA, INDC(NDS)-0833, 2021)."], "caution": "Some of these results are doubtful; see the notes after them.", "structure": {"cell": {"a": 4.203, "c": 16.958}, "sites": [["Sr", "2a", 0, 0, 0], ["La", "2b", 0, 0, 0.25], ["Pd", "4f", "1/3", "2/3", 0.1281], ["P", "4f", "1/3", "2/3", 0.6292]], "relaxed_in": "r²SCAN", "starting_structure": "a calculated one, made by putting other elements into a structure from the Materials Project or the Crystallography Open Database and relaxing it with the learned potential PET-OMat"}, "values": {"sites": {"Sr": {"Vzz_1e21_V_per_m2": -3.04, "asymmetry": 0.0, "isotope": "87Sr", "quadrupole_coupling_size_MHz": 22.4, "highest_NQR_line_MHz": 3.74}, "La": {"Vzz_1e21_V_per_m2": -5.11, "asymmetry": 0.0, "Vzz_axis": "along c", "isotope": "139La", "quadrupole_coupling_size_MHz": 25.5, "highest_NQR_line_MHz": 5.45}, "Pd": {"Vzz_1e21_V_per_m2": null}, "P": {"Vzz_1e21_V_per_m2": -4.25, "asymmetry": 0.0}}}, "ground_state": {"method": "r²SCAN", "program": "dft", "energy_above_hull_meV_per_atom": 9, "magnetic_order": "none"}, "notes_on_the_results": {"notes": ["In 10²¹ V/m², Vzz comes out as +15.7 (asymmetry 0.00) at Pd. That isn't given as a value, since it's what is left of large parts that cancel, on which our codes have disagreed.", "At Sr and P, a coarser mesh of k-points may change the gradient by up to a quarter, or by 0.04 × 10²¹ V/m² where it is small.", "The remaining notes are on the crystal's structure and ground state.", "The crystal lies 9 meV per atom above another structure of this formula, one from Alexandria in space group P-3m1."]}, "run_times": {"this_property": ["r²SCAN single point with electric field gradients (12 atoms, 900 k-points): 14 s on 16 vCPUs (Intel Xeon).", "r²SCAN single point with electric field gradients (12 atoms, 432 k-points): 31 s on 4 vCPUs (Intel Xeon).", "Together these used 5.8 vCPU-minutes."]}}